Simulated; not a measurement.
{"formula": "NdCrOS2", "space_group": "C2/m", "property": "magnetic ordering temperature, exchange couplings and magnons", "method": {"name": "r²SCAN fit to collinear orders' energies, with a classical Monte Carlo", "program": "Our DFT code and UppASD 6.0.2", "known_error": "On insulators in our tests, it came within a quarter of the measured ordering temperature for 8 of 17, and was mostly too high."}, "notes": ["These values belong to the calculated collinear order, which may well not be the real one, and another order would have others.", "The couplings are from the energies of collinear orders, with the relaxed crystal held. 14 runs were made, in cells of up to 20 atoms. The k-meshes have 60 to 108 points.", "The Curie–Weiss temperature is much rougher than an ordering temperature, and can have the wrong sign where couplings compete.", "A coupling's neighbours are the number of such pairs that an atom of its first site has, on average.", "The model lacks the coupling between spins two steps apart along a row of neighbours that repeats every 3.69 Å. Where other fits of ours had such a coupling, it made 23 of 149 otherwise stable orders unstable, so a spiral isn't ruled out for the crystal.", "With the same couplings, quantum spins S would have mean-field and Curie–Weiss temperatures (S + 1)/S times as large as these classical ones.", "For Cr, Mn, Fe and Ni, r²SCAN's couplings are about 1.2 to 2.2 times too strong (judging by Alaei et al., arXiv:2504.15764). Classical spins order too low, which partly hides that in the temperature.", "An element's sites are numbered as they come in the structure.", "The remaining notes are on the crystal's structure and ground state.", "Nd is calculated as trivalent, with its 4f electrons held in the core, so their moment and levels are left out. Its PAW file is pslibrary's, regenerated with an added f projector that was set by agreement with VASP.", "r²SCAN can choose the wrong magnetic order, or give one to a crystal that really has none."], "caution": "Some of these results are doubtful; see the notes after them.", "structure": {"cell": {"a": 11.519, "b": 3.694, "c": 7.926, "beta": 89.95}, "sites": [["Nd", "4i", 0.2345, 0, 0.707], ["Cr", "2a", 0, 0, 0], ["Cr", "2d", 0, 0.5, 0.5], ["O", "4i", 0.335, 0, 0.4401], ["S", "4i", 0.0438, 0, 0.3018], ["S", "4i", 0.3645, 0, 0.0296]], "relaxed_in": "r²SCAN", "starting_structure": "a measured one from the Crystallography Open Database"}, "values": {"curie_temperature_without_4f_moments_K": 75, "mean_field_temperature_without_4f_moments_K": 157, "curie_weiss_temperature_without_4f_moments_K": 152, "model_keeps_the_order": true, "magnon_bandwidth_meV": 48, "spin_wave_stiffness_meV_Å2": 30, "exchange_stiffness_pJ_per_m": 0.43, "mean_spins_with_what_they_induce_μB": {"Cr1": 3.0, "Cr2": 3.0}, "chief_couplings": [{"pair": "Cr1–Cr1", "distance_Å": 3.69, "neighbours": 2, "J_meV": 14.1}, {"pair": "Cr1–Cr1", "distance_Å": 6.05, "neighbours": 4, "J_meV": -0.5}, {"pair": "Cr2–Cr2", "distance_Å": 3.69, "neighbours": 2, "J_meV": 8.2}, {"pair": "Cr2–Cr2", "distance_Å": 6.05, "neighbours": 4, "J_meV": 0.39}, {"pair": "Cr1–Cr2", "distance_Å": 4.37, "neighbours": 4, "J_meV": 4.2}, {"pair": "Cr1–Cr2", "distance_Å": 6.99, "neighbours": 2, "J_meV": 0.14}, {"pair": "Cr1–Cr2", "distance_Å": 6.99, "neighbours": 2, "J_meV": 0.1}]}, "ground_state": {"method": "r²SCAN", "program": "our DFT code", "energy_above_hull_meV_per_atom": 0, "magnetic_order_without_4f_moments": "ferromagnetic", "kind_of_order_is_decided_in_this_method": false}, "notes_on_the_results": {"notes": ["They are fitted to E = −Σ J e·e over pairs of unit vectors, so a positive J favours parallel spins. There are 7 couplings, out to 7.0 Å, which take in those of longer bonds. The fit has no separate term for one bond within that reach. The fit misses the energies by 0.10 meV per spin, where those energies span 31 meV per spin. The 4f spins of Nd are left out, since those electrons are held in the core. So these results are for the other spins alone. In the real crystal the 4f spins couple to those, which can change the order, its temperature and its magnons, most where the other spins' own couplings are weak.", "All of one atom's couplings add up to: Cr1 +43.4, Cr2 +35.2 meV.", "In the model this order is stable against every small turn, so no spiral, canting or other order lies lower.", "In one direction its order has next to no stiffness, since its layers or chains are hardly coupled or since couplings cancel, and a lone layer or chain of such spins never quite orders. So the Monte Carlo's figure is only an estimate: the temperature at which the order spreads across the finite sample that was simulated, or across one of its layers. Whether and where the real crystal orders would depend on its anisotropy and on quantum fluctuations, which are left out.", "The magnons are from linear spin-wave theory without anisotropy. Their stiffness is the geometric mean of three principal values that run from 2.5 to 120 meV Å².", "The remaining notes are on the crystal's structure and ground state.", "The magnetic order is undecided, since the lowest states are too close to rank with confidence.", "The gap depends on the order: in r²SCAN and on the same k-points, another state, with opposed spins and no net moment, has a gap that is 0.07 eV wider.", "Without a U, the gap in r²SCAN of a compound with moments on an open d shell can be several times too narrow."]}, "run_times": {"this_property": ["Our DFT code, r²SCAN single point, 2 runs (10 atoms, 108 k-points, spin-polarised): 18 to 19 s each on 4 vCPUs (AMD EPYC).", "Our DFT code, r²SCAN single point, 12 runs (20 atoms, 60 k-points, spin-polarised): 12 to 39 s each on 16 vCPUs (AMD EPYC), summing to 3.4 min.", "UppASD, classical Heisenberg Monte Carlo temperature scan with the model's ground state and spin waves (2 spins and 14 couplings per cell, supercells of some thousands of spins): 29 s on 16 vCPUs (Intel Xeon).", "Together these used 64 vCPU-minutes."]}}